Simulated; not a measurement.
{"formula": "Cr6O11", "space_group": "P-1", "property": "plasma frequency and Fermi velocity", "method": {"name": "r²SCAN+U (U = 1 eV on Cr)", "program": "The DFT code and BoltzTraP2 26.3.1", "known_error": "In our tests on 28 metals, its plasma frequencies missed the measured ones by 13% in the median and were mostly too high, most of all in the magnets Fe and FeSn, at 1.7 and 2.6 times the measured."}, "notes": ["BoltzTraP2 interpolated the bands from 2594 irreducible k-points. The sums over the Fermi surface are at 300 K, without spin–orbit coupling. The plasma frequency is Drude's, unscreened. All electrons are taken to have one mean free path λ, which isn't calculated. Correlations that make electrons heavier are left out.", "These figures depend on the U, and this method can leave a real Mott insulator metallic.", "These are the figures of the magnetic order that is given, and can change much with that order.", "The remaining notes are on the crystal's structure and ground state.", "r²SCAN+U can choose the wrong magnetic order, or give one to a crystal that really has none."], "caution": "The crystal's structure or ground state is in some doubt; see the notes after the results.", "structure": {"cell": {"a": 5.344, "b": 6.94, "c": 9.399, "alpha": 89.67, "beta": 81.16, "gamma": 72.28}, "sites": [["Cr", "2i", 0.1719, 0.3081, 0.0612], ["Cr", "2i", 0.1807, 0.8086, 0.0595], ["Cr", "2i", 0.229, 0.3598, 0.4138], ["Cr", "2i", 0.2316, 0.8604, 0.4126], ["Cr", "2i", 0.3088, 0.4309, 0.759], ["Cr", "2i", 0.3136, 0.9237, 0.7609], ["O", "2i", 0.0134, 0.0925, 0.1118], ["O", "2i", 0.054, 0.4241, 0.2489], ["O", "2i", 0.0998, 0.6397, 0.4736], ["O", "2i", 0.1239, 0.9836, 0.6042], ["O", "2i", 0.1802, 0.2073, 0.8529], ["O", "2i", 0.2152, 0.5449, 0.9644], ["O", "2i", 0.3418, 0.7377, 0.2206], ["O", "2i", 0.3599, 0.0794, 0.3512], ["O", "2i", 0.4084, 0.3006, 0.5754], ["O", "2i", 0.4393, 0.6432, 0.6988], ["O", "2i", 0.4744, 0.8346, 0.9311]], "relaxed_in": "r²SCAN+U (U = 1 eV on Cr)", "starting_structure": "a calculated one from the Materials Project"}, "values": {"plasma_frequency_eV": 0.91, "rms_fermi_velocity_1e5_m_per_s": 1.02, "resistivity_times_mean_free_path_1e-16_ohm_m2": 66.2, "lowest_plasma_frequency_eV": 0.83, "highest_plasma_frequency_eV": 0.99, "resistivity_times_mean_free_path_along_best_axis_1e-16_ohm_m2": 58.7, "resistivity_times_mean_free_path_along_worst_axis_1e-16_ohm_m2": 74.5, "spin_polarisation_of_current_percent": 100}, "ground_state": {"method": "r²SCAN+U", "program": "dft", "energy_above_hull_meV_per_atom": 12, "magnetic_order": "ferromagnetic"}, "notes_on_the_results": {"notes": ["The plasma frequency is 0.99 eV at 14° from [101], 0.89 at 11° from the normal to the ac plane and 0.83 at 22° from [10−1], with a root mean square of 0.91.", "The resistivity times λ is 58.7 × 10⁻¹⁶ Ω m² at 16° from [101], 67.3 at 20° from the normal to the ac plane and 74.5 at 30° from [11−1], with a harmonic mean of 66.2.", "The mean plasma frequency is 0.91 eV for the majority spin and 0.00 eV for the minority spin, which add in squares. In these sums the two spins have 0.29 and 0.00 states per eV and atom. With one relaxation time, the current's spin polarisation is 100%, in favour of the majority spin.", "The remaining notes are on the crystal's structure and ground state.", "Learned potentials relaxed some other structures of this formula and put them higher, and DFT didn't calculate them, so one may still be lower.", "The crystal comes out as a metal with its U, which suits insulators: a U favours moments, and an order of charges or orbitals that would open a gap can be missed."]}, "run_times": {"this_property": ["r²SCAN+U single point with band energies, 21 runs (34 atoms, 320 k-points, spin-polarised): from 2.3 min (bands at 289 k-points) to 3.3 min (bands at 295 k-points) on 16 vCPUs (AMD EPYC), summing to 58 min.", "BoltzTraP2, band interpolation and Boltzmann transport, 4 runs (34 atoms, 12 bands): from 3 s (114 irreducible k-points) to 56 s (2,594 irreducible k-points) on 4 vCPUs, summing to 68 s.", "Together these used 16 vCPU-hours."]}}